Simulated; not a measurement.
{"formula": "SbAsTe3", "space_group": "C2/m", "property": "spin–orbit splittings at the band edges", "method": {"name": "r²SCAN with spin–orbit coupling", "program": "dft", "known_error": "In our tests on 11 semiconductors with no atom heavier than tellurium, r²SCAN's split-off energies were typically 5% under the measured ones (in Carrier and Wei, arXiv:cond-mat/0403409), while its gaps are usually too narrow, and its spin splittings have had only one test against measurement (Sakano et al., arXiv:1205.3005)."}, "notes": ["The bands, and so the gap, were made self-consistent with spin–orbit coupling, with no atom moved.", "The crystal has an inversion, which with time reversal keeps every level twofold, so no band's spins are split.", "Coordinates of k are in the reciprocal axes of the conventional cell.", "The remaining notes are on the crystal's structure and ground state.", "The ground state's two gaps alone don't show whether spin–orbit coupling has inverted the bands.", "Without spin–orbit coupling, a narrow gap in r²SCAN+rVV10 of a compound of Sb, Te, Hg or Tl can be too wide as well as too narrow.", "With spin–orbit coupling a gap in r²SCAN+rVV10 is usually too narrow, unless the bands are inverted, so it needn't be nearer the real one than the gap without."], "caution": "Some of these results are doubtful; see the notes after them.", "structure": {"cell": {"a": 14.746, "b": 4.151, "c": 10.344, "beta": 96.66}, "sites": [["Sb", "4i", 0.1984, 0, 0.1413], ["As", "4i", 0.3795, 0, 0.5556], ["Te", "4i", 0.0323, 0, 0.3021], ["Te", "4i", 0.2201, 0, 0.6518], ["Te", "4i", 0.381, 0, 0.0456]], "relaxed_in": "r²SCAN+rVV10", "starting_structure": "a calculated one, made by putting other elements into a structure from the Materials Project or the Crystallography Open Database and relaxing it with the learned potential PET-OMat"}, "values": {"r²SCAN_gap_without_the_coupling_eV": 0.28, "r²SCAN_gap_with_the_coupling_eV": 0.17, "valence_top_at": "near k = (0.42, 0, −0.44)", "conduction_bottom_at": "zone-boundary point k = (1, 0, 0)", "valence_spin_splitting_meV": 0, "valence_spin_splitting_coefficient_α_eV_Å": 0, "conduction_spin_splitting_meV": 0, "conduction_spin_splitting_coefficient_α_eV_Å": 0}, "ground_state": {"method": "r²SCAN+rVV10", "program": "dft", "energy_above_hull_meV_per_atom": 16, "magnetic_order": "none"}, "notes_on_the_results": {"notes": ["In so narrow a gap the coupling may have inverted the bands, which this calculation doesn't check.", "Without the coupling, neither edge is a threefold level that lies clear of the other bands, so no split-off energy is given.", "The remaining notes are on the crystal's structure and ground state.", "Another structure of this formula, one from Alexandria in space group Pnma, lies 6 meV per atom below the crystal."]}, "run_times": {"this_property": ["r²SCAN single point, 2 runs (10 atoms): 13 s (36 k-points) and 13 s (120 k-points) on 4 vCPUs.", "r²SCAN single point with band energies, 5 runs (10 atoms, 96 k-points): from 8 s (bands at 15 k-points) to 57 s (bands at 57 k-points) on 4 vCPUs, summing to 2.2 min.", "r²SCAN+SOC single point with band energies (10 atoms, 60 k-points, with a search for the band edges over many further k-points): 15 s on 16 vCPUs (AMD EPYC).", "Together these used 15 vCPU-minutes."]}}